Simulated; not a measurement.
{"step": "CH2CO* → CH2C* + O*", "face": "Mo(321)", "about": "Part of a network of reactions for the thermal atomic layer deposition of Mo on itself. The slab was cut from the crystal at rev-vdW-DF2's lattice (a = 3.149 Å), and is 8.2 Å thick, with its lowest 45% of atoms held. It has narrow (110) terraces, between close-packed steps. In rev-vdW-DF2's tests of this slab with Cl, CO and an adatom, a finer k-mesh than the energies' moved an energy of adsorption by up to 0.02 eV (0.9%), a wider cell (where the site was the same) by 0.010 eV (0.5%), and more held layers by 0.007 eV (0.4%), where the percentages are of those energies' mean size.", "method": "Plane-wave PAW DFT in our DFT code. rev-vdW-DF2 made the structures and vibrations, from starts that learned potentials proposed, and r²SCAN+rVV10, optB88-vdW and RPBE are single points on those structures. optB88-vdW is close kin to rev-vdW-DF2, so their agreement shows little, and RPBE has no dispersion, so it binds large fragments too weakly. A star marks what is adsorbed. Each fragment is alone in its cell on a clean face, where a film that grows is crowded and rough. Energies are electronic, with no zero-point energy unless they say so. The slab is Mo66, with its lowest 30 atoms held, in a cell of 1.11 nm² by 25 Å, with a dipole correction. Its k-mesh is 2×2 shifted for structures and 3×3 for energies, which are extrapolated from a Gaussian smearing of 0.2 eV. Each energy had a search for lower electronic states. rev-vdW-DF2's also tested for a magnet, and the other methods have spin only where it found one. Wavenumbers are with the slab held still, so by the reduced mass the stretch of a bond to one of its atoms is too low, by up to about half where that atom is much the lighter. Reactants and products are each at their lowest found, and apart, from runs that aren't among those timed here. Free molecules and solids were relaxed in rev-vdW-DF2 too, in cells and meshes of their own, and each method has one cutoff for them and the slab. Atoms count as bonded within 1.22 times the sum of their covalent radii plus 0.1 Å, and hollows of different stacking aren't told apart.", "search": "The learned potential PET-MAD began 18 scans and 40 guesses with the bonds half made, and refined the lowest, which it also tried at 24 other places. Another learned potential climbed from 32 copies of the lowest tops. DFT tried 4 of the lowest paths, and a lower one may exist. Moves between sites and conformers are taken to be faster than the step. One calculator jumped between all these structures, which is the likely cause of any warning on its trajectory's energy.", "known_errors": ["Against 15 barriers of small molecules on Ru, Rh, Ir and NiAl, derived from measurements (three are those of functionals that match molecular beams, one of them RPBE), the mean absolute error was 0.41 eV (46% of the mean size) in rev-vdW-DF2, 0.50 (55%) in r²SCAN+rVV10, 0.35 (39%) in optB88-vdW and 0.16 (18%) in RPBE. On average rev-vdW-DF2 put the 7 from the gas 0.56 eV (77%) too low, the 5 splittings on the surface 0.29 eV (31%) too low and the 3 recombinations 0.28 eV (22%) too high. In rev-vdW-DF2, 29 differences between them of over 0.2 eV (0.87 on average) were 58% off, and 86% had the right sign. So rev-vdW-DF2 missed our pass mark (0.2 eV and 25%, with differences under 50% off and 85% right in sign). RPBE met it. Trends between faces are barely tested. No measured case had a halogen, a precursor or a large ligand, or was on Mo or a silicide.", "A random 162 steps were searched again on PET-MAD alone, about three times as hard and from another seed. In rev-vdW-DF2 its top was over 0.1 eV lower (about 14% of a typical barrier) in 24, and that much higher in 11. Only 10 of the lower ones were converged saddles that lead to the products, and those were at most 0.5 eV lower.", "As a test of the program alone, VASP made r²SCAN+rVV10 single points on the same structures for 1099 steps of smaller fragments without spin. Its barriers differed from our DFT code's by a mean 0.004 eV (0.6% of their mean size), and by at most 0.03."], "outcome": "The top is a saddle that was converged on DFT's forces, with a negative curvature along its mode. DFT relaxations from its two sides gave the structures before and after it. Those could stop at 0.05 eV/Å, so either may be a shelf and no true minimum.", "top_above_the_reactants_eV": {"rev-vdW-DF2": 0.34, "r²SCAN+rVV10": 0.38, "optB88-vdW": 0.31, "RPBE": 0.37, "range": "0.07 eV, 20% of their mean size (0.07 eV without RPBE)"}, "top_above_the_free_molecule_eV": {"rev-vdW-DF2": -2.66, "r²SCAN+rVV10": -2.93, "optB88-vdW": -2.55, "RPBE": -1.55, "range": "1.38 eV, 57% of their mean size (0.38 eV without RPBE)", "signs": "agree"}, "reaction_energy_eV": {"rev-vdW-DF2": -1.61, "r²SCAN+rVV10": -1.76, "optB88-vdW": -1.63, "RPBE": -1.51, "range": "0.25 eV, 15% of their mean size (0.15 eV without RPBE)", "signs": "agree"}, "rates": {"about": "By transition-state theory, at kT/h over the highest in free energy of the top and the two sides, with no tunnelling, diffusion or count of equivalent paths. Where two fragments meet, a constant is per site, and is to be multiplied by both coverages. The adsorbate's atoms vibrate harmonically on a rigid slab, with imaginary modes and those under 50 cm⁻¹ raised to that, which understates the entropy of what is loosely bound.", "°C": [200, 300, 400], "forward": {"rev-vdW-DF2_zero_point_change_to_the_top_eV": -0.05, "rev-vdW-DF2_prefactor_over_the_top_at_300_°C_per_s": "1.0e+13", "log10_rate_constant_per_s": {"rev-vdW-DF2": [9.9, 10.5, 10.9], "r²SCAN+rVV10": [9.5, 10.2, 10.6], "optB88-vdW": [10.2, 10.7, 11.1], "RPBE": [9.5, 10.2, 10.6], "range": [0.7, 0.5, 0.5], "range_without_RPBE": [0.7, 0.5, 0.5]}}, "backward": {"rev-vdW-DF2_zero_point_change_to_the_top_eV": -0.02, "rev-vdW-DF2_prefactor_over_the_top_at_300_°C_per_s": "1.2e+13", "log10_rate_constant_per_s": {"rev-vdW-DF2": [-7.6, -3.9, -1.4], "r²SCAN+rVV10": [-9.5, -5.5, -2.7], "optB88-vdW": [-7.4, -3.8, -1.2], "RPBE": [-6.8, -3.3, -0.8], "range": [2.7, 2.2, 1.9], "range_without_RPBE": [2.1, 1.7, 1.5]}}, "from_the_gas": {"about": "Of an ideal gas that is trapped at every collision, and then either leaves or takes this step, on 15 sites a nm².", "collisions_per_site_and_s_at_10_Pa": [12000.0, 11000.0, 10000.0], "log10_chance_per_collision": {"rev-vdW-DF2": [0.0, 0.0, 0.0], "r²SCAN+rVV10": [0.0, 0.0, 0.0], "optB88-vdW": [0.0, 0.0, 0.0], "RPBE": [0.0, 0.0, 0.0], "range": [0.0, 0.0, 0.0], "range_without_RPBE": [0.0, 0.0, 0.0]}}}, "in_rev-vdW-DF2": {"apart": {"CH2CO*": "C to 3 Mo (×2); H to 1 Mo; O to 1 Mo", "CH2C*": "C to 3 Mo (×2); H to 1 Mo", "O*": "O to 3 Mo"}, "along_the_path": {"before": {"eV_against_the_top_on_the_structures_mesh": -0.19, "parting_C4–O5_Å": 1.39, "bonded": "C to 2 Mo; H to 1 Mo; C to 3 Mo; O to 2 Mo"}, "top": {"eV_against_the_top_on_the_structures_mesh": 0.0, "parting_C4–O5_Å": 1.7, "bonded": "C to 2 Mo; H to 1 Mo; C to 5 Mo; O to 2 Mo"}, "after": {"eV_against_the_top_on_the_structures_mesh": -1.57, "parting_C4–O5_Å": 2.82, "bonded": "C to 2 Mo; C to 4 Mo; O to 2 Mo"}}, "at_the_top": {"bonds_to_the_slab_Å": {"C1–Mo(s)": [2.27, 2.48], "H3–Mo(s)": [2.16], "C4–Mo(s)": [2.09, 2.34, 2.54, 2.69, 2.69], "O5–Mo(s)": [2.02, 2.06]}, "own_bonds_Å": {"C1–H2": 1.1, "C1–H3": 1.14, "C1–C4": 1.46, "C4–O5": 1.7}, "bader_charge_e": -1.67, "bader_charges_e": {"C1": -0.33, "H2": 0.05, "H3": -0.03, "C4": -0.43, "O5": -0.93}, "work_function_eV": {"clean": 4.45, "with_it": 4.49}, "d_band_centre_of_the_bonded_atoms_when_clean_eV": -0.2, "largest_move_of_a_slab_atom_Å": 0.13, "wavenumbers_cm-1": "464i 167 244 278 329 446 464 490 566 955 979 1121 1360 2508 2932", "structure_Å": "C1 0.00 0.00 0.98; H2 0.59 -0.19 1.89; H3 -0.71 0.85 1.26; C4 -0.71 -1.10 0.33; O5 -1.86 -1.81 1.35; Mo(s) -0.39 1.83 -0.64; Mo(s) 1.55 -0.03 -0.68; Mo(s) -1.43 -0.58 -1.56; Mo(s) 0.59 -2.48 -1.37; Mo(s) -1.35 -3.33 0.06; Mo(s) -3.38 -1.35 0.10"}}, "notes": ["No barrier was sought between the gas and its adsorbed state."], "run_times": ["a search for a fragment's poses with the learned potential PET-MAD (71 atoms): 279 s on 16 vCPUs (Intel Xeon).", "a search for a step's saddles with the learned potential PET-MAD (71 atoms): 346 s on 16 vCPUs (Intel Xeon).", "rev-vdW-DF2 search for a saddle and its ends in our DFT code, with the learned potential PET-MAD choosing the steps, 2 runs (71 atoms): 300 to 688 s each on 16 vCPUs (AMD EPYC).", "rev-vdW-DF2 relaxation of a slab in our DFT code (66 atoms): 29 s on 16 vCPUs (AMD EPYC).", "rev-vdW-DF2 single point on a slab in our DFT code, with a search for lower electronic states, 3 runs (66 to 71 atoms): 16 to 307 s each on 16 vCPUs (AMD EPYC).", "r²SCAN+rVV10 single point on a slab in our DFT code, with a search for lower electronic states, 2 runs (66 to 71 atoms): 117 to 183 s each on 16 vCPUs (AMD EPYC).", "optB88-vdW single point on a slab in our DFT code, with a search for lower electronic states, 2 runs (66 to 71 atoms): 36 to 66 s each on 16 vCPUs (AMD EPYC).", "RPBE single point on a slab in our DFT code, with a search for lower electronic states, 2 runs (66 to 71 atoms): 34 to 188 s each on 16 vCPUs (AMD EPYC, Intel Xeon).", "searches for saddles and their ends with a learned potential, and not DFT (71 atoms): 24 s on one shared H100.", "rev-vdW-DF2 force constants of an adsorbate by finite differences in our DFT code (71 atoms): 1,342 s on 16 vCPUs (Intel Xeon)."]}